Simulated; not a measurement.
{"formula": "BaVO2(AsO4)", "space_group": "P2_1/c", "property": "relaxed structure and formation energy", "method": {"name": "r²SCAN", "program": "dft", "known_error": "On oxides and halides in our tests, it missed measured formation enthalpies by 0.07 eV per atom and volumes by 1% on average. Its competing phases and elements may have used any of our builds. Put on one zero, their energies agreed within 0.13 meV per atom in nine of ten, but about one magnetic run in fifty ended in another state."}, "notes": ["A learned potential took the relaxation's first steps, and DFT finished it. No distortion of lower symmetry was looked for, except any that an order of spins or orbitals brings, so the crystal may be unstable against one.", "The hull is built from a list of measured and predicted phases of these elements, in the same method. Most of those were relaxed by a learned potential and then loosely by DFT, which in a few left the potential's cell as it was.", "In our tests the cohesive energies of 22 transition metals missed by 0.4 eV per atom on average, and a compound carries its elements' errors in proportion.", "A label such as O1 counts that element's sites, in the structure's order.", "The formation energy is relative to bcc Ba, bcc V, black As (not its usual form) and O₂ molecules.", "Our list of phases has no other structure of this formula, so none was compared.", "In our tests on thirteen oxides of pentavalent V, the gap in r²SCAN was from 13% narrower than the measured one to 30% wider, and more often wider."], "structure": {"cell": {"a": 5.743, "b": 10.223, "c": 8.913, "beta": 90.78}, "sites": [["Ba", "4e", 0.1443, 0.1947, 0.0869], ["V", "4e", 0.3465, 0.5908, 0.0862], ["As", "4e", 0.3461, 0.6148, 0.7198], ["O", "4e", 0.1037, 0.6381, 0.1602], ["O", "4e", 0.1063, 0.5786, 0.6229], ["O", "4e", 0.2857, 0.6761, 0.8941], ["O", "4e", 0.3092, 0.0621, 0.5225], ["O", "4e", 0.4759, 0.2273, 0.8586], ["O", "4e", 0.4876, 0.0326, 0.2345]], "relaxed_in": "r²SCAN", "before_relaxation": {"source": "a calculated one from the Materials Project", "space_group": "P2_1/c", "cell": {"a": 5.761, "b": 10.244, "c": 8.941, "beta": 90.83}, "sites": [["Ba", "4e", 0.1433, 0.1955, 0.0883], ["V", "4e", 0.3492, 0.5915, 0.0855], ["As", "4e", 0.3469, 0.615, 0.7192], ["O", "4e", 0.1042, 0.64, 0.1588], ["O", "4e", 0.1062, 0.578, 0.623], ["O", "4e", 0.288, 0.6769, 0.8937], ["O", "4e", 0.3106, 0.0623, 0.5208], ["O", "4e", 0.4745, 0.2278, 0.8594], ["O", "4e", 0.4897, 0.0324, 0.2341]]}}, "values": {"formation_energy_eV_per_atom": -2.393, "energy_above_hull_meV_per_atom": 0, "cohesive_energy_eV_per_atom": 5.35, "band_gap_eV": 3.03, "gap_is_direct": false, "least_direct_gap_eV": 3.07, "density_g_per_cm3": 4.56, "volume_Å3_per_atom": 14.53, "magnetic_order": "none", "dimensions_of_bonding": 3, "is_polar": false, "nearest_neighbours_Å": {"V–O": 1.62, "As–O": 1.66, "Ba–O": 2.63}, "neighbours": {"Ba": "9 O at 2.63 to 3.16 Å [1 more O at 3.53 Å]", "V": "6 O (2 at 1.62 to 1.67 and 4 at 1.94 to 2.23 Å, the nearest two 108° apart) [VO₆ octahedron, uneven bonds, angles 78 to 108°]", "As": "4 O (1 at 1.66, 1 at 1.70 and 2 at 1.72 Å) [AsO₄ tetrahedron, angles 103 to 116°]", "O1": "1 V at 1.62 Å and 2 Ba at 2.74 and 3.12 Å", "O2": "1 As at 1.66 Å and 2 Ba at 2.63 and 2.82 Å", "O3 and O6": "1 As at 1.72 Å, 1 V at 1.94 to 1.95 Å (As–O–V 124 to 127°) and 1 Ba at 2.81 to 2.88 Å", "O4": "2 V at 1.67 and 2.23 Å (99° apart) and 1 Ba at 2.73 Å", "O5": "1 As at 1.70 Å, 1 V at 2.17 Å (As–O–V 113°) and 2 Ba at 2.83 and 3.16 Å"}, "shortest_distances_of_other_pairs_Å": {"V–V": 3.0, "Ba–V": 3.88}, "lowest_mixture_of_other_formulas": [{"formula": "BaAs2O6", "space_group": "P6_3/mcm", "share_of_atoms": 0.5, "formation_energy_eV_per_atom": -1.915, "structure_is_by_analogy": true}, {"formula": "BaV2O6", "space_group": "C222", "share_of_atoms": 0.5, "formation_energy_eV_per_atom": -2.843, "structure_is_from": "the Materials Project"}], "energy_above_that_mixture_meV_per_atom": -14}, "notes_on_the_results": {"notes": ["Through its 9 O, Ba shares edges with 3 Ba, 3 V and 1 As, and corners with 2 V and 4 As. Through its 6 O, V shares edges with 3 Ba and 1 V, and corners with 2 Ba and 3 As. Through its 4 O, As shares an edge with 1 Ba, and corners with 4 Ba and 3 V.", "The relaxed crystal is itself among the listed phases, one from the Materials Project, and the Materials Project or the COD lists a sample in its space group.", "No moments survive from a start with parallel spins.", "The band gap is indirect, from the zone-boundary point k = (0.5, 0.5, −0.5) to the zone-boundary point k = (0.5, 0, 0). The least direct gap lies at a point near k = (0.5, 0.44, 0). Here k is in the reciprocal axes of the conventional cell."]}, "run_times": {"relaxation_and_ground_state": ["The learned potential PET-OMat, first guess at the structure, which DFT may not use (36 atoms): 13 s on 4 vCPUs (AMD EPYC).", "r²SCAN single point, 2 runs (36 atoms): 43 s (84 k-points) and 51 s (24 k-points, spin-polarised) on 4 vCPUs (AMD EPYC 9R45).", "r²SCAN relaxation (36 atoms, 24 k-points, 8 steps): 67 s on 4 vCPUs (Intel Xeon 6975P-C).", "r²SCAN single point with band energies (36 atoms, 24 k-points, bands at 76 k-points): 4 s on one H100 GPU.", "r²SCAN single point with band energies, 2 runs (36 atoms, 24 k-points): 25 s (bands at 24 k-points) and 88 s (bands at 34 k-points) on 4 vCPUs.", "Together these used 19 vCPU-minutes and 4 s of an H100."]}}